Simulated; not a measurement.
{"property": "adsorption energy", "adsorbate": "Hf(OMe)4", "adsorbate_name": "tetramethoxohafnium", "adsorbate_formula": "C4H12HfO4", "surface": "TiN(111), with a full layer of O in the places of the next N", "series": ["Adsorption of compounds of Hf on TiN(111), with a full layer of O in the places of the next N, changing the ligands", "Adsorption of Hf(OMe)4 on TiN(111), changing how the surface is ended"], "definition": "The energy of the slab with one adsorbate, less those of the relaxed clean slab and the free adsorbate, so that a negative one means binding. It has no zero-point, thermal or spin–orbit term.", "method": "Plane-wave PAW DFT, with a dipole correction and Gaussian smearing of 0.2 eV, extrapolated to none. r²SCAN+rVV10 relaxed the slabs at a cutoff of 570 eV with a shifted 2×2 mesh, and their energies are single points with a shifted 3×3 mesh. rev-vdW-DF2 and vdW-DF2 each relaxed the lowest structure and its references again, with no search of its own (so a looser form may be lower in it) and with the slab scaled to its own lattice, at 510 eV (570 for vdW-DF2). The free adsorbate is in a box, at Γ with 0.01 eV of smearing, relaxed from a conformer that the learned potential OrbMol chose. The DFT code's cutoffs are the middle of a smooth edge, and its single points have its search for lower electronic states. The slab's runs have no spin.", "slab": "The slab was cut from the bulk crystal, with 7 atomic layers, of which 4 are Ti. The lowest 3 are held at the bulk's places. A held layer of O covers its back. Its cell has 48 Ti, 36 N and 24 O, and one adsorbate on one side, which is 1.08 per nm².", "search": "The learned potential PET-MAD with D3 and another learned potential proposed poses from 240 starts and 48 further moves. DFT took a few steps in 12 trials, and went on to relax 8. The search was for the whole molecule, and didn't look for its reactions, whose products may lie much lower. Starts were put in contact, so a barrier may lie between the gas and a structure here.", "known_errors": "This sort of face wasn't checked against measurements. On others r²SCAN+rVV10 mostly bound small adsorbates too strongly, with mean errors of 23% for atoms, radicals and CO on bare metals, 31% for other molecules there and 41% on bare conducting compounds. Against the RPA on its own structures, on Cu, Ru, Mo and TiN, r²SCAN+rVV10 bound molecules more strongly by 0.42 eV on average (44%, in 38 cases), and atoms and radicals by 0.45 eV (12%, in 17). rev-vdW-DF2 did so by 21% and 13%. In 70 random cases, two searches that were at least as thorough as this one differed by over 0.05 eV in five (by up to 1.2 eV, or about 50%), and in a sixth only one of them found a minimum with the molecule whole. So a lower structure is missed in a few per cent or more. In 25 cases, 1.3 to 2 times the area moved the energy by 0.02 eV on average (1%), and 0.19 at most. On ten metallic faces two more held layers moved CO's and O's energies by 0.06 eV on average (2%), and by 0.13 at most.", "notes": ["The full, ordered layer is an idealised ending.", "The energies count from a single molecule, but its vapour can be largely dimers or larger clusters, from which it would bind less strongly."], "adsorption_energy_eV": {"r²SCAN+rVV10": -1.6, "rev-vdW-DF2": null, "vdW-DF2": null}, "why_null": {"rev-vdW-DF2": "It didn't keep this form in that functional. It is split into C3H9HfO3 (bonded to the surface's O) and CH3O (bonded to the surface's Ti). Within the adsorbate 1 Hf–O bond opened. Within the slab 3 Ti–N bonds opened.", "vdW-DF2": "It didn't keep this form in that functional. It is split into C3H9HfO3 (bonded to the surface's O) and CH3O (bonded to the surface's Ti). Within the adsorbate 1 Hf–O bond opened. Within the slab 3 Ti–N bonds opened."}, "lower_product_from_another_start": {"about": "So in r²SCAN+rVV10 the whole adsorbate is at best metastable. The barrier to this wasn't calculated and may be high, and other products may lie lower.", "binding": "It is split into C3H9HfO3 (bonded to the surface's O) and CH3O (bonded to the surface's Ti). Within the adsorbate 1 Hf–O bond opened. Within the slab 3 Ti–N bonds opened.", "energy_from_the_same_zero_eV": {"r²SCAN+rVV10": -2.52, "rev-vdW-DF2": -2.18, "vdW-DF2": -2.66}}, "in_r²SCAN+rVV10": {"geometry": {"about": "A bond here is a distance within 0.4 Å of the sum of two covalent radii, or 0.3 Å with H.", "binding": "1 of its O is bonded to 1 Ti of the surface; its Hf is bonded to 1 O of the surface. Within the slab 3 Ti–N bonds opened.", "bonds_to_the_surface": {"adsorbate O (which had bonds to 1 C and 1 Hf) to surface Ti (which had 3 N and 3 O among its neighbours)": {"ang": [1.87], "bond_index_ICOBI": [0.77]}, "adsorbate Hf (which had bonds to 4 O) to surface O (which had bonds to 3 Ti)": {"ang": [2.32], "bond_index_ICOBI": [0.33]}}, "height_of_its_lowest_O_over_the_outermost_O_ang": 2.2, "its_most_changed_bonds_free_and_adsorbed_ang": {"Hf–O": [[1.916, 2.224], [1.916, 1.946], [1.916, 1.888], [1.916, 1.895]], "C–O": [[1.391, 1.434], [1.392, 1.402], [1.391, 1.399], [1.392, 1.4]]}, "angles_free_and_adsorbed_deg": {"at its bonded O": [[179.6], [132.0]]}, "largest_move_in_the_slab_but_for_H_ang": {"Ti": 1.32}, "shortest_distance_to_its_periodic_images_ang": 2.83}, "parts_of_the_energy_eV": {"straining_the_slab": 1.58, "straining_the_adsorbate": 1.73, "between_its_periodic_images_without_the_slab": -0.06, "joining_the_two_in_those_shapes": -4.85}, "rVV10's_term_within_the_whole_eV": -0.61, "bader_charges_e": {"net_on_the_adsorbate's_atoms": 0.23, "at_its_closest_bonds_before_and_after": {"adsorbate O (which had bonds to 1 C and 1 Hf)": [-1.27, -1.19], "surface Ti (which had 3 N and 3 O among its neighbours)": [2.09, 2.21], "adsorbate Hf (which had bonds to 4 O)": [2.65, 2.64], "surface O (which had bonds to 3 Ti)": [-1.19, -1.33]}}, "dipole_of_the_free_adsorbate_debye": 0.01, "work_function_clean_and_covered_eV": [5.64, 4.13], "d_band_centre_of_the_clean_site_from_the_fermi_level_eV": {"Ti": 0.69}, "structure": {"about": "In Å, from the slab's nearest atom, with z along the outward normal.", "cell_ang": [[10.347, 0.0, 0.0], [-5.174, 8.961, 0.0], [0.0, 0.0, 33.0]], "adsorbate": ["Hf -1.05 2.20 2.16", "C -3.84 3.92 2.36", "O -2.59 3.30 2.20", "H -4.64 3.23 2.10", "H -3.96 4.24 3.40", "H -3.91 4.79 1.71", "C 0.39 -0.78 2.78", "O -0.11 0.20 1.85", "H 1.48 -0.77 2.74", "H 0.03 -0.50 3.77", "H 0.01 -1.76 2.49", "C -2.12 1.69 5.04", "O -1.38 1.38 3.89", "H -1.50 2.22 5.77", "H -2.49 0.78 5.51", "H -2.99 2.32 4.80", "C 1.22 4.47 2.55", "O 0.46 3.30 2.41", "H 1.42 4.67 3.60", "H 2.17 4.35 2.02", "H 0.69 5.32 2.11"], "nearest_atoms_of_the_slab": ["Ti 0.00 0.00 0.00", "O -0.94 1.63 -0.09", "O -3.44 5.95 -0.38", "O 1.73 5.95 -0.39", "O -3.46 2.98 -0.42", "O 1.74 2.98 -0.38", "O 1.79 -0.04 -0.27", "O -0.86 -1.57 -0.27", "O -6.03 4.45 -0.39", "O -0.86 4.47 -0.38", "Ti -2.57 4.49 -1.27", "Ti 2.60 4.47 -1.25", "O -6.02 1.48 -0.39", "Ti -5.16 2.98 -1.31", "Ti 0.01 5.97 -1.30", "Ti -5.14 5.98 -1.42", "O -0.84 7.45 -0.39", "Ti 0.04 2.98 -1.42", "N 0.88 1.50 -2.56", "N -1.73 -0.01 -2.56", "N 0.90 -1.55 -2.60"]}}, "orbital_levels_from_the_vacuum_eV": {"about": "An empty level within 1.2 eV of the vacuum is left out.", "r²SCAN+rVV10": {"free_adsorbate": {"highest_filled": -6.27}}}, "runs_below": "They are those on the slab with its adsorbate, and any that ran out of memory. The references' had like inputs, and are left out with their warnings. The first steps were stopped after six on purpose, which the DFT code can call a failure.", "run_times": ["run in the DFT code that needed more memory, 2 runs: 59 to 460 s each on 8 vCPUs (AMD EPYC).", "relaxations with a learned potential, and not DFT (129 atoms): 57 s on one shared H100.", "search for poses with the learned potential PET-MAD-S 1.6.0 and D3 (129 atoms): 1,305 s on 16 vCPUs (Intel Xeon).", "r²SCAN+rVV10 first steps from several poses in the DFT code, 4 runs (129 atoms): 487 to 2,219 s each on 8 vCPUs (AMD EPYC, Intel Xeon).", "r²SCAN+rVV10 relaxation, 8 runs (129 atoms): 763 to 2,933 s each on 8 vCPUs (AMD EPYC, Intel Xeon).", "r²SCAN+rVV10 single point, 2 runs (129 atoms): 312 to 481 s each on 16 vCPUs (AMD EPYC).", "rev-vdW-DF2 relaxation, 2 runs (129 atoms): 475 to 1,437 s each on 8 vCPUs (AMD EPYC, Intel Xeon).", "rev-vdW-DF2 single point, 2 runs (129 atoms): 60 to 148 s each on 16 vCPUs (AMD EPYC, Intel Xeon).", "vdW-DF2 relaxation, 2 runs (129 atoms): 551 to 3,648 s each on 8 vCPUs (AMD EPYC, Intel Xeon).", "vdW-DF2 single point, 2 runs (129 atoms): 94 to 118 s each on 16 vCPUs (AMD EPYC)."]}